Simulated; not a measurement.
{"formula": "Ca2LaGaO", "space_group": "P4/mmm", "property": "relaxed structure and formation energy", "method": {"name": "r²SCAN", "program": "dft", "known_error": "On compounds other than oxides and halides in our tests, it missed measured formation enthalpies by 0.06 eV per atom and volumes by 1.6% on average. Its competing phases and elements may have used any of our builds. Put on one zero, their energies agreed within 0.13 meV per atom in nine of ten, but about one magnetic run in fifty ended in another state."}, "notes": ["A learned potential took the relaxation's first steps, and DFT finished it. No distortion of lower symmetry was looked for, except any that an order of spins or orbitals brings, so the crystal may be unstable against one.", "The hull is built from a list of measured and predicted phases of these elements, in the same method. Most of those were relaxed by a learned potential and then loosely by DFT, which in a few left the potential's cell as it was.", "The states at the Fermi level are averaged over about 0.1 eV.", "Our list of phases has no other structure of this formula, so none was compared."], "caution": "Some of these results are doubtful; see the notes after them.", "values": {"formation_energy_eV_per_atom": -1.54, "energy_above_hull_meV_per_atom": 57, "cohesive_energy_eV_per_atom": 4.3, "band_gap_eV": 0.0, "states_at_fermi_level_per_eV_per_atom": 0.16, "unenhanced_sommerfeld_coefficient_mJ_per_K2_per_mol_of_atoms": 0.37, "density_g_per_cm3": 4.41, "volume_Å3_per_atom": 22.97, "magnetic_order": "none", "dimensions_of_bonding": 3, "is_polar": false, "nearest_neighbours_Å": {"Ca–O": 2.39, "La–O": 2.52, "La–Ga": 3.38}, "neighbours": {"Ca": "2 O at 2.39 Å (180° apart), 4 Ca at 3.38 Å, 4 La at 3.47 Å and 4 Ga at 3.47 Å", "La": "2 O at 2.52 Å (180° apart) and 4 Ga at 3.38 Å", "Ga": "4 La at 3.38 Å and 8 Ca at 3.47 Å [cuboctahedron]", "O": "4 Ca at 2.39 Å and 2 La at 2.52 Å [OCa₄La₂ octahedron]"}, "lowest_mixture_of_other_formulas": [{"formula": "CaLaGa", "space_group": "P6_3/mmc", "share_of_atoms": 0.6, "formation_energy_eV_per_atom": -0.516, "structure_is_from": "Alexandria"}, {"formula": "CaO", "space_group": "Fm-3m", "share_of_atoms": 0.4, "formation_energy_eV_per_atom": -3.219, "structure_is_from": "the Materials Project"}], "energy_above_that_mixture_meV_per_atom": 57}, "structure": {"cell": {"a": 4.774, "c": 5.04}, "sites": [["Ca", "2e", 0, 0.5, 0.5], ["La", "1a", 0, 0, 0], ["Ga", "1c", 0.5, 0.5, 0], ["O", "1b", 0, 0, 0.5]], "relaxed_in": "r²SCAN", "before_relaxation": {"source": "a calculated one from the Alexandria database", "space_group": "P4/mmm", "cell": {"a": 4.809, "c": 5.044}, "sites": [["Ca", "2e", 0, 0.5, 0.5], ["La", "1a", 0, 0, 0], ["Ga", "1c", 0.5, 0.5, 0], ["O", "1b", 0, 0, 0.5]]}}, "notes_on_the_results": {"notes": ["The formation energy is relative to fcc Ca, double hcp La, α-Ga and O₂ molecules.", "No moments survive from a start with parallel spins.", "It has no gap, as the valence and conduction bands overlap, by at least 0.23 eV.", "Its bands, in r²SCAN, touch or overlap only slightly, and that functional can close a real gap."]}, "run_times": {"relaxation_and_ground_state": ["The learned potential PET-MAD, first guess at the structure, which DFT may not use (5 atoms): 9 s on 4 vCPUs (Intel Xeon).", "r²SCAN single point, 4 runs (5 atoms): from 5 s (288 k-points, light settings) to 11 s (768 k-points) on 4 vCPUs (AMD EPYC), summing to 32 s.", "r²SCAN relaxation (5 atoms, 320 k-points, 5 steps): 19 s on 4 vCPUs (AMD EPYC).", "r²SCAN single point with band energies, 3 runs (5 atoms, 360 k-points): from 7 s (bands at 19 k-points) to 16 s (bands at 193 k-points) on 4 vCPUs (AMD EPYC), summing to 30 s.", "r²SCAN single point with band energies (5 atoms, 360 k-points, bands at 560 k-points): 6 s on 16 vCPUs (AMD EPYC).", "Together these used 7.6 vCPU-minutes."]}}